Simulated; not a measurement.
{"formula": "Tl2PuCl6", "space_group": "P2_1/c", "property": "magnetic ground state among collinear orders", "method": {"name": "r²SCAN+U (U = 1 eV on Pu)", "program": "dft", "known_error": "Our tests don't give its error for the magnetic order of a compound of Np or Pu, and it can choose the wrong order, or give one to a crystal that really has none."}, "notes": ["The moments are spins alone, and a site's is that within a sphere whose radius is about 0.4 of its atom's shortest bond.", "The values with spin–orbit coupling rest on a further run, with no atom moved and the spins started along c. All the others leave it out. A small change in an actinide's spin doesn't show that the coupling matters little.", "The moments on plutonium are the spins alone, without the orbital moment, which opposes the spin and is usually as large or larger. The real moments on plutonium, and their order, may be quite different, or they may vanish."], "caution": "Some of these results are doubtful; see the notes after them.", "values": {"magnetic_order": "ferromagnetic", "kind_of_order_is_decided_in_this_method": false, "net_moment_μB_per_formula_unit": 4.0, "magnetisation_T": 0.16, "site_moments_μB": {"Pu": 3.87}, "with_spin_orbit": {"sizes_of_spin_moments_μB": {"Pu": 3.68}, "net_spin_moment_μB_per_formula_unit": 3.86}, "without_it_on_the_same_k_points": {"sizes_of_spin_moments_μB": {"Pu": 3.87}, "net_spin_moment_μB_per_formula_unit": 4.0}, "list_of_orders": [{"order": "parallel spins", "energy_meV_per_magnetic_atom": 0}, {"order": "spins opposed in none of the Pu–Pu pairs at 7.05 Å and half at 7.26 Å", "energy_meV_per_magnetic_atom": 0.2}, {"order": "spins opposed in all of the Pu–Pu pairs at 7.05 Å and none at 7.26 Å", "energy_meV_per_magnetic_atom": 0.3}, {"order": "spins opposed in all of the Pu–Pu pairs at 7.05 Å and half at 7.26 Å", "energy_meV_per_magnetic_atom": 0.3}]}, "structure": {"cell": {"a": 7.048, "b": 8.277, "c": 11.923, "beta": 123.02}, "sites": [["Tl", "4e", 0.2744, 0.087, 0.7412], ["Pu", "2a", 0, 0, 0], ["Cl", "4e", 0.157, 0.0371, 0.2528], ["Cl", "4e", 0.2118, 0.7253, 0.0447], ["Cl", "4e", 0.3486, 0.1654, 0.0415]], "relaxed_in": "r²SCAN+U (U = 1 eV on Pu)", "starting_structure": "a guess, made by putting other elements into another crystal's structure, and relaxing or resizing it with learned potentials"}, "ground_state": {"method": "r²SCAN+U", "program": "dft", "energy_above_hull_meV_per_atom": 0}, "notes_on_the_results": {"notes": ["By their coarse meshes of k-points, the list's energies can be several meV off.", "The magnetic order is undecided, since the lowest states are too close to rank with confidence. One of them has opposed spins and no net moment, and the values are for another. The spins lie 7.0 Å or more apart and hardly couple, so they would be paramagnetic at all but the lowest temperatures.", "This is the lowest state found from six collinear starts. The list's distances and energies, per Pu, are from rougher runs with fewer k-points, on the structure relaxed from parallel spins. With the full k-points, and relaxed only where that promised a gain, the best other state lies 0.2 meV per Pu higher. The gap depends on the order: in r²SCAN+U and on the same k-points, another state, with opposed spins and no net moment, has a gap that is 0.06 eV wider. The list leaves out further states, from +0.3 up.", "The electrons with a U may settle in several states, and this is the lowest that a search found in this cell."]}}